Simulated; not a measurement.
{"formula": "ZnO", "space_group": "P6_3mc", "property": "the optical frequencies, with the atoms that move in each", "method": {"name": "lattice dynamics at Γ, starting from the crystal as relaxed in HSE06+D3", "program": "our DFT code", "run_in": "HSE06+D3", "as_run": ["Our DFT code calculated the vibrations at Γ by perturbation theory in HSE06+D3, for the relaxed crystal."], "in_general": "The harmonic frequencies at the zone centre of the primitive cell are calculated in the ground state's own method and magnetic order, for a metal or an insulator. They leave out the longitudinal shift, anharmonicity and the rest of the zone, so they can't show that a crystal is stable. Against 15 or more crystals' measurements, r²SCAN's and HSE06's highest frequency was typically 2 or 3% off, more if soft. Our DFT code gives the force constants, or VASP the forces on displaced atoms, from which our own scripts take them. The scripts impose the crystal's symmetry and the acoustic sum rule, and find the modes."}, "notes": ["Our DFT code calculated the vibrations at Γ by perturbation theory in HSE06+D3, for the relaxed crystal."], "structure": {"cell": {"a": 3.226, "c": 5.18}, "sites": [["Zn", "2b", "1/3", "2/3", 0], ["O", "2b", "1/3", "2/3", 0.3805]], "relaxed_in": "HSE06+D3", "starting_structure": "a measured one from the Crystallography Open Database"}, "values": {"lowest_optical_vibration_at_Γ_in_cm⁻¹": 96, "highest_vibration_at_Γ_without_the_longitudinal_shift_in_cm⁻¹": 566}, "notes_on_the_results": {"notes": ["Optical vibrations at Γ in cm⁻¹, each with the element that has the largest share of its kinetic energy: 96 (×2, 86% Zn), 268 (99% Zn), 389 (80% O), 415 (×2, 80% O), 445 (×2, 86% O), 566 (99% O). In a polar crystal these are the transverse frequencies.", "Each element's frequency in cm⁻¹, if one of its atoms moved in every primitive cell, all in step, with the other atoms held, as a root mean square over sites and directions: Zn 202 and O 420. That leaves out the forces between an atom and its own copies, the nearest 3.2 Å away, so an atom that moved alone could be far faster. The root mean square of all the frequencies at Γ, with the three acoustic ones as zero, is 330 cm⁻¹."]}, "run_times": {"this_calculation": ["Our DFT code, HSE06+D3 DFPT Γ-point phonons with their ground state (4 atoms, 600 k-points): 1.8 min on 16 vCPUs (Intel Xeon)."]}}